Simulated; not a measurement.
{"formula": "Ba2YbReO6", "space_group": "Fm-3m", "property": "band gap", "method": {"name": "HSE06, without phonons or spin–orbit coupling", "program": "dft", "known_error": "In our one test on a magnet of a 4d or 5d metal HSE06's gap was about 2 eV wider than the measured one, and in 44 magnetic insulators of 3d metals it missed by 0.7 eV on average."}, "notes": ["Whether the gap is direct is judged in the zone of the magnetic cell, which is twice as large as the crystal's primitive cell and folds its bands.", "HSE06 with spin–orbit coupling isn't set up here for magnets.", "Spin–orbit coupling, which is left out, splits a partly filled f shell, and may change this gap markedly.", "An atomic sphere holds only a third to three quarters of a 4d or 5d ion's spin.", "The remaining notes are on the crystal's structure and ground state.", "r²SCAN binds trivalent Yb too weakly, by about 0.6 eV for each Yb atom beyond its usual error, and divalent YbCl₂ by 0.4, in our tests against measurement. It also puts Yb's filled 4f levels too high, which narrows the gap of a compound of divalent Yb or closes it.", "r²SCAN can give a metal moments that are too large, or that the real one lacks, and can choose the wrong order."], "caution": "Some of these results are doubtful; see the notes after them.", "structure": {"cell": {"a": 8.34}, "sites": [["Ba", "8c", 0.25, 0.25, 0.25], ["Yb", "4a", 0, 0, 0], ["Re", "4b", 0.5, 0.5, 0.5], ["O", "24e", 0.2663, 0, 0]], "relaxed_in": "r²SCAN", "starting_structure": "a calculated one from the Materials Project"}, "values": {"band_gap_eV": 0.7, "gap_type": "indirect, but nearly direct", "least_direct_gap_eV": 0.73, "band_gap_with_spin_orbit_eV": null, "sizes_of_the_largest_moments_within_atomic_spheres_μB": {"Yb": 0.97, "Re": 0.88}}, "ground_state": {"method": "r²SCAN", "program": "dft", "energy_above_hull_meV_per_atom": 0, "band_gap_eV": 0.0, "magnetic_order": "antiferromagnetic", "kind_of_order_is_decided_in_this_method": false}, "notes_on_the_results": {"notes": ["HSE06's state is the lower of two that were found with the d or f orbitals filled differently, by 3 meV per atom.", "HSE06 can hold up moments and open a false gap in a compound of a 4d or 5d metal that is really a metal, as many ruthenates and molybdates are.", "The structure was relaxed as a metal's, since r²SCAN leaves it no gap.", "The remaining notes are on the crystal's structure and ground state.", "The magnetic order is undecided, since the lowest states are too close to rank with confidence.", "In its magnetic order, a distortion strains the crystal by up to 0.5% and shifts atoms by up to 0.02 Å, which is averaged out in the structure that is given.", "With an open 4f shell on Yb, the crystal may really have a gap: in our tests r²SCAN left none in NaYbS₂, to which HSE06 gave 2.2 eV.", "The ground state leaves out spin–orbit coupling, which is strong on Re, and can change or remove the moments, and with them the order and any gap.", "A further run with spin–orbit coupling ended with markedly other moments than the ground state's, which may or may not be the coupling's doing."]}, "run_times": {"this_property": ["HSE06 single point with band energies (20 atoms, 64 k-points, bands at 4 k-points, spin-polarised): 16 min on 16 vCPUs (AMD EPYC).", "HSE06 single point with band energies, 2 runs (20 atoms, 64 k-points, spin-polarised): 9.8 min (bands at 4 k-points) and 13 min (bands at 7 k-points) on 32 vCPUs (AMD EPYC).", "PBEsol+U single point, 4 runs (20 atoms, 8 k-points, spin-polarised): 24 to 46 s each on 4 vCPUs, summing to 2.3 min.", "PBEsol+U search for the lowest filling of the orbitals (20 atoms, 8 k-points, spin-polarised, light settings): 5.5 min on 4 vCPUs (AMD EPYC).", "PBEsol+U single point, with its SCF unconverged (20 atoms, 8 k-points, spin-polarised): 41 s on 4 vCPUs (AMD EPYC).", "Together these used 17 vCPU-hours."]}}